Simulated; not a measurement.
{"formula": "Sc5CoPd4", "space_group": "P4/mmm", "property": "plasma frequency and Fermi velocity", "method": {"name": "r²SCAN", "program": "The DFT code and BoltzTraP2 26.3.1", "known_error": "In our tests on 28 metals, its plasma frequencies missed the measured ones by 13% in the median and were mostly too high, most of all in the magnets Fe and FeSn, at 1.7 and 2.6 times the measured."}, "notes": ["BoltzTraP2 interpolated the bands from 5046 irreducible k-points. The sums over the Fermi surface are at 300 K, without spin–orbit coupling. The plasma frequency is Drude's, unscreened. All electrons are taken to have one mean free path λ, which isn't calculated. Correlations that make electrons heavier are left out.", "These are the figures of the magnetic order that is given, and can change much with that order.", "The remaining notes are on the crystal's structure and ground state.", "r²SCAN puts the magnetic metals Cr, Fe and Co too low in energy beside many of their compounds, so one that has been made can seem unstable, most of all where that element is among its competing phases.", "r²SCAN can give a metal moments that are too large, or that the real one lacks, and can choose the wrong order."], "caution": "The crystal's structure or ground state is in some doubt; see the notes after the results.", "values": {"plasma_frequency_eV": 5.38, "rms_fermi_velocity_1e5_m_per_s": 5.96, "resistivity_times_mean_free_path_1e-16_ohm_m2": 10.7, "lowest_plasma_frequency_eV": 4.33, "highest_plasma_frequency_eV": 5.84, "resistivity_times_mean_free_path_along_best_axis_1e-16_ohm_m2": 9.32, "resistivity_times_mean_free_path_along_worst_axis_1e-16_ohm_m2": 15.1, "spin_polarisation_of_current_percent": 21}, "structure": {"cell": {"a": 3.25, "c": 16.498}, "sites": [["Sc", "1a", 0, 0, 0], ["Sc", "2g", 0, 0, 0.2036], ["Sc", "2g", 0, 0, 0.4077], ["Co", "1d", 0.5, 0.5, 0.5], ["Pd", "2h", 0.5, 0.5, 0.1027], ["Pd", "2h", 0.5, 0.5, 0.3038]], "relaxed_in": "r²SCAN", "starting_structure": "a calculated one from the Alexandria database"}, "ground_state": {"method": "r²SCAN", "program": "dft", "energy_above_hull_meV_per_atom": 7, "magnetic_order": "ferromagnetic", "kind_of_order_is_decided_in_this_method": false}, "notes_on_the_results": {"notes": ["The plasma frequency is 5.84 eV in the ab plane and 4.33 along c, with a root mean square of 5.38.", "The resistivity times λ is 9.32 × 10⁻¹⁶ Ω m² in the ab plane and 15.1 along c, with a harmonic mean of 10.7.", "The mean plasma frequency is 4.19 eV for the majority spin and 3.38 eV for the minority spin, which add in squares. In these sums the two spins have 0.29 and 0.26 states per eV and atom, with root-mean-square velocities of 6.40 and 5.45 × 10⁵ m/s. With one relaxation time, the current's spin polarisation is 21%, in favour of the majority spin.", "The remaining notes are on the crystal's structure and ground state.", "The magnetic order is undecided, since the lowest states are too close to rank with confidence."]}, "run_times": {"this_property": ["r²SCAN single point with band energies, 24 runs (10 atoms, 484 k-points, spin-polarised): from 15 s (bands at 56 k-points) to 48 s (bands at 320 k-points) on 16 vCPUs, summing to 13 min.", "BoltzTraP2, band interpolation and Boltzmann transport, 5 runs (10 atoms): from 17 s (19 bands, 304 irreducible k-points) to 62 s (19 bands, 1,965 irreducible k-points) on 4 vCPUs (AMD EPYC), summing to 2.4 min.", "BoltzTraP2, band interpolation and Boltzmann transport (10 atoms, 19 bands, 5,046 irreducible k-points): 2.4 min on 32 vCPUs (AMD EPYC).", "Together these used 4.8 vCPU-hours."]}}